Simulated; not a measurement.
{"formula": "Ge8Se7S", "space_group": "P-1", "property": "Seebeck coefficient against doping and temperature", "of": {"carriers": "electrons"}, "method": {"name": "Boltzmann equation at a constant relaxation time, on HSE06's bands with spin–orbit coupling, as our own script fitted them to its levels and r²SCAN's", "program": "The DFT code and BoltzTraP2 26.3.1"}, "notes": ["BoltzTraP2 interpolated the bands from 716 k-points that symmetry leaves distinct, and misses further points near the edges by about 6 meV.", "Each mass is that of one parabolic band with as many electrons and the same conductivity or Seebeck coefficient.", "The values without an axis are for grains of all orientations side by side. In so low a symmetry the axes are the conductivity's principal ones, which are found anew at each doping and temperature.", "While one sign of carrier conducts, the coefficient depends on how the relaxation time changes with energy, and not on its length. The second set of values has scattering in proportion to the density of states, which in doped crystals missed measurements by more, nearly always falling short, and sometimes had the wrong sign.", "The highest power factor is sought among the dopings of 10¹⁷ to 10²¹ per cm³ that give the coefficient the carriers' own sign, and leave the Fermi level within 0.5 eV of the gap.", "Doping only moves the Fermi level in the static crystal's bands, which is crude at 10²¹ per cm³. Phonon drag and polarons are left out, and whether the crystal can be so doped or so heated isn't calculated."], "caution": "Some of these results are doubtful; see the notes after them.", "values": {"net_doping_per_cm3": [1e+18, 1e+19, 1e+20, 1e+21], "seebeck_coefficient_microvolt_per_K": {"300 K": [-526, -335, -172, -27], "600 K": [-630, -432, -239, -60], "900 K": [-672, -474, -278, -93]}, "seebeck_coefficient_with_scattering_by_density_of_states_microvolt_per_K": {"300 K": [-399, -209, -85, -10], "600 K": [-542, -346, -172, -30], "900 K": [-608, -412, -222, -54]}, "seebeck_coefficient_by_axis_microvolt_per_K": {"best conducting": {"300 K": [-500, -309, -156, -21], "600 K": [-614, -416, -226, -49], "900 K": [-658, -460, -264, -78]}, "second": {"300 K": [-595, -396, -196, -33], "600 K": [-653, -454, -255, -71], "900 K": [-688, -491, -293, -106]}, "third": {"300 K": [-573, -377, -191, -34], "600 K": [-650, -452, -255, -72], "900 K": [-689, -492, -294, -109]}}, "conductivity_over_relaxation_time_1e18_per_ohm_m_s": {"300 K": [0.099, 0.97, 8.8, 63], "600 K": [0.08, 0.8, 7.7, 56], "900 K": [0.068, 0.67, 6.5, 50]}, "conductivity_over_relaxation_time_by_axis_1e18_per_ohm_m_s": {"best conducting": {"300 K": [0.2, 2.0, 16, 96], "600 K": [0.14, 1.4, 13, 84], "900 K": [0.11, 1.1, 10, 72]}, "second": {"300 K": [0.053, 0.55, 6.4, 55], "600 K": [0.06, 0.6, 6.0, 50], "900 K": [0.055, 0.55, 5.4, 46]}, "third": {"300 K": [0.039, 0.4, 4.3, 38], "600 K": [0.041, 0.41, 4.1, 34], "900 K": [0.038, 0.38, 3.7, 31]}}, "undoped_seebeck_coefficient_microvolt_per_K": {"900 K": -419}, "undoped_seebeck_coefficient_with_scattering_by_density_of_states_microvolt_per_K": {"900 K": -402}, "undoped_seebeck_coefficient_by_axis_microvolt_per_K": {"best conducting": {"900 K": -462}, "second": {"900 K": -401}, "third": {"900 K": -330}}, "undoped_conductivity_over_relaxation_time_1e18_per_ohm_m_s": {"900 K": 0.0028}, "undoped_conductivity_over_relaxation_time_by_axis_1e18_per_ohm_m_s": {"best conducting": {"900 K": 0.0044}, "second": {"900 K": 0.0023}, "third": {"900 K": 0.0016}}, "undoped_carriers_of_each_sign_per_cm3": {"900 K": 2.9e+16}, "fermi_level_above_the_conduction_band_bottom_eV": {"300 K": [-0.08, -0.02, 0.06, 0.23], "600 K": [-0.24, -0.12, 0.01, 0.22], "900 K": [-0.42, -0.24, -0.05, 0.2]}, "conductivity_mass_in_electron_masses": {"300 K": [0.29, 0.29, 0.32, 0.45], "600 K": [0.35, 0.35, 0.37, 0.5], "900 K": [0.42, 0.42, 0.43, 0.57]}, "seebeck_mass_in_electron_masses": {"300 K": [1.3, 1.3, 1.6, 0.9], "600 K": [1.4, 1.4, 1.4, 1.0], "900 K": [1.3, 1.3, 1.3, 1.1]}, "highest_power_factor_over_relaxation_time_1e10_W_per_m_K2_s": {"300 K": 27, "600 K": 50, "900 K": 64}, "doping_at_that_power_factor_per_cm3": {"300 K": 2e+20, "600 K": 2e+20, "900 K": 3e+20}, "seebeck_coefficient_at_that_power_factor_microvolt_per_K": {"300 K": -139, "600 K": -174, "900 K": -182}, "gap_of_these_bands_eV": 1.39}, "structure": {"cell": {"a": 8.805, "b": 8.805, "c": 11.539, "alpha": 73.81, "beta": 73.65, "gamma": 62.17}, "sites": [["Ge", "2i", 0.088, 0.2162, 0.1227], ["Ge", "2i", 0.0898, 0.4721, 0.6256], ["Ge", "2i", 0.1533, 0.0244, 0.8768], ["Ge", "2i", 0.1587, 0.7781, 0.3762], ["Ge", "2i", 0.3332, 0.7267, 0.6297], ["Ge", "2i", 0.3495, 0.4641, 0.1214], ["Ge", "2i", 0.4004, 0.2845, 0.8785], ["Ge", "2i", 0.409, 0.0274, 0.3754], ["Se", "2i", 0.0305, 0.5211, 0.1459], ["Se", "2i", 0.1023, 0.0964, 0.3512], ["Se", "2i", 0.1471, 0.1537, 0.6481], ["Se", "2i", 0.2808, 0.7701, 0.1469], ["Se", "2i", 0.358, 0.3437, 0.3496], ["Se", "2i", 0.3936, 0.4076, 0.6505], ["Se", "2i", 0.4698, 0.9778, 0.8529], ["S", "2i", 0.2156, 0.7361, 0.8467]], "relaxed_in": "r²SCAN+rVV10", "starting_structure": "an ordered model of a disordered alloy, made by putting other elements into a structure from the Materials Project or the Crystallography Open Database and relaxing it with the learned potential PET-OMat"}, "ground_state": {"method": "r²SCAN+rVV10", "program": "dft", "energy_above_hull_meV_per_atom": 30, "magnetic_order": "none"}, "notes_on_the_results": {"notes": ["The bands are r²SCAN's, corrected by a fit to HSE06's own levels at 36 k-points. Near the edges the fit misses a point that is left out of it by about 7 meV, on average.", "The bands have a gap of 1.39 eV, against a gap of 1.08 eV in r²SCAN with spin–orbit coupling.", "Within 0.3 eV of their bottom, the conduction bands have minima at Γ (one valley), at a point near k = (0.33, 0.33, 0.5) (2 valleys, 0.04 eV higher), at a point near k = (0.31, 0.31, −0.19) (2 valleys, 0.04 eV higher), at a point near k = (0.02, −0.35, 0.42) (2 valleys, 0.05 eV higher) and further off at other points. Here k is in the reciprocal axes of the conventional cell. Valleys with a barrier of under 15 meV between them count as one.", "The undoped values hang on the gap, and the coefficient above all on the assumption that electrons and holes have the same relaxation time. At 900 K they hold only for a perfect crystal, since a real one's defects can outnumber so few carriers. At 300 and 600 K the gap is too wide for the sums to give them.", "The remaining notes are on the crystal's structure and ground state.", "At its size, the gap in r²SCAN+rVV10 is typically 20 to 40% too narrow, by our tests, and can be under half the real one."], "on_the_method": {"known_error": "In our only tests with gaps over 1 eV in r²SCAN, on three oxides and TiCoSb, whose gaps reach 2.2 eV, it fell short of all 14 measured coefficients, typically by a third."}}, "run_times": {"this_property": ["r²SCAN single point, 2 runs (32 atoms): 56 s (18 k-points) and 95 s (60 k-points) on 4 vCPUs (Intel Xeon).", "r²SCAN single point with band energies (32 atoms, 18 k-points, bands at 68 k-points): 4 s on one H100 GPU.", "r²SCAN single point with band energies (32 atoms, 18 k-points, bands at 52 k-points): 77 s on 4 vCPUs (Intel Xeon 6975P-C).", "r²SCAN+SOC single point with band energies, 30 runs (32 atoms, 18 k-points): from 62 s (bands at 6 k-points) to 3.5 min (bands at 33 k-points) on 16 vCPUs, summing to 58 min.", "Gaussian-process model of a hybrid's correction to the bands, 3 runs: 8 to 10 s each on 4 vCPUs (AMD EPYC), summing to 26 s.", "HSE06+SOC single point with band energies, 5 runs (32 atoms, 8 k-points, bands at 6 k-points, light settings): 4.7 to 6.2 min each on 32 vCPUs (AMD EPYC), summing to 27 min.", "BoltzTraP2, band interpolation and Boltzmann transport (32 atoms, 19 bands, 716 irreducible k-points): 36 s on 4 vCPUs (AMD EPYC).", "BoltzTraP2, band interpolation and search for valleys (32 atoms, 19 bands, 716 irreducible k-points): 24 s on 4 vCPUs (AMD EPYC).", "Together these used 30 vCPU-hours and 4 s of an H100."]}}